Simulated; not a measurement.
{"material": "amorphous Ge₃₀Sn₉Te₆₁", "family": "infrared chalcogenide glasses", "design": {"base": "Te", "second": "Sn", "second_percent": 9, "third": "Ge", "third_percent": 30, "fourth": null, "fourth_percent": 0}, "nominal_atomic_percent": {"Ge": 30.0, "Sn": 9.0, "Te": 61.0}, "method": "A learned potential (a NEP) cooled 6 melts of about 100 atoms (starting temperature 1200 K) at 0.7 to 2.1 K/ps, under 0.3 GPa, and another, PET-MAD, annealed them. r²SCAN+rVV10 then relaxed each glass's atoms and volume at 0 K. The melts were cooled under a load, which was chosen to bring six trial glasses near their measured densities. So fast a quench leaves more disorder than a real glass has, and the composition may really crystallise or unmix. The cells were relaxed in r²SCAN+rVV10 at one k-point, without spin, first by VASP and then more tightly by our DFT code, which moved a cell's atoms by up to 0.58 Å. The density, the neighbours, the spectrum and HSE06's levels are our DFT code's, of the cells as it left them. The moduli, the formation energy and any dielectric constant are VASP's, of the cells as VASP had left them. A cell counts as relaxed if no force is over 0.15 eV/Å. A learned potential proposes how the ions follow a strain or a field, and directions in which it slides are pinned. That can leave one cell's modulus a fifth too high. The moduli are Voigt's averages, an upper bound. Neighbours are counted within 0.4 Å of the sum of their covalent radii but not across four-membered rings, and their means are over the atoms. The mean bond length averages each kind of bond's median. The formation energy is from the elements' crystals and molecules, whose runs had their own cutoff and k-meshes, with no correction. The electrons' responses are plain r²SCAN's. The spectrum is our DFT code's, of independent electrons on a 2×2×2 mesh, with the empty bands raised by HSE06's shift. Tauc's line is fitted where α is 100,000 to 400,000 per cm. The index is at 1550 nm, from that spectrum alone. The index leaves out the defects' absorption, below the Tauc gap or under 0.25 eV in r²SCAN. A nearly gapless cell's index can be a fifth from the others'. The gap between a cell's HSE06 levels is left out where its gap at Γ in r²SCAN+rVV10 is under 0.25 eV, as such a cell may have a lower state with spin. In plain r²SCAN the mean gap of the cells whose HSE06 gaps are given is 0.34 eV at Γ, but 0.10 eV on the spectrum's mesh, so a gap at Γ can overstate a cell's band gap.", "check_against_measurements": {"summary": "Against measurements on chalcogenide films and glasses, this method's mean error, and its root-mean-square error in a change, were: density 3% low and 4% (32 cases, and 1 with no value); Young's modulus 14% low and 20% (32 cases); index 7% high and 11% (18 cases); dielectric constant κ 4% high and 24% (8 cases, and 2 with no value); Tauc gap 22% low and 29% (27 cases). Over amorphous materials of all sorts, they were 1% high and 2% for 50 bond lengths, and 1% high and 13% for 53 coordination numbers. Between like materials the Tauc gap did no better than predicting no change. There were too few cases to judge dielectric constant κ. No formation energy or thermal conductivity was compared. The check didn't have our DFT code's relaxation, spectra and levels, so the errors with those are untested.", "properties": {"density": {"bar": "met", "least_change_taken_as_resolved": "10%"}, "Young's modulus": {"bar": "missed, with an error in a change of 20%, against a bar of 13% and 44% for predicting no change", "least_change_taken_as_resolved": "22%"}, "refractive index": {"bar": "missed, with an error in a change of 11%, against a bar of 3.5% and 22% for predicting no change", "least_change_taken_as_resolved": "13%"}, "mean bond length": {"bar": "missed, with an error in a change of 2.7% among films, against a bar of 2% and 22% for predicting no change", "least_change_taken_as_resolved": "4%"}, "mean coordination number": {"bar": "missed, with an error in a change of 13% (15% among films), against a bar of 10% and 69% for predicting no change", "least_change_taken_as_resolved": "17%"}}, "failed": {"Tauc gap, between like materials": "an error in a change of 29%, against a bar of 9% and 24% for predicting no change"}}, "density_g_per_cm3": {"mean": 5.632, "standard_error": 0.02, "cells": 6}, "youngs_modulus_gpa": null, "refractive_index": {"mean": 4.67, "standard_error": 0.073, "cells": 6}, "tauc_gap_ev": {"mean": 0.316, "standard_error": 0.081, "cells": 6}, "mean_coordination": {"mean": 2.833, "standard_error": 0.023, "cells": 6}, "mean_bond_length_angstrom": {"mean": 2.774, "standard_error": 0.007, "cells": 6}, "formation_energy_ev_per_atom": {"mean": 0.014, "standard_error": 0.002, "cells": 6}, "reuss_lower_bound_on_youngs_modulus_gpa": null, "neighbours": {"Ge": {"Ge": {"number": 0.189, "median_distance_angstrom": 2.608}, "Te": {"number": 3.322, "median_distance_angstrom": 2.697}}, "Sn": {"Ge": {"number": 0.037, "median_distance_angstrom": 2.837}, "Te": {"number": 3.056, "median_distance_angstrom": 3.033}}, "Te": {"Ge": {"number": 1.634, "median_distance_angstrom": 2.697}, "Sn": {"number": 0.451, "median_distance_angstrom": 3.033}, "Te": {"number": 0.372, "median_distance_angstrom": 2.863}}}, "spectrum": {"note": "Near and below the gap it includes the defect states that so fast a quench leaves. There one cell's transition can dominate, and so coarse a mesh can exaggerate it. Points that those lowest transitions dominate are left out.", "photon_energy_ev": [0.8, 1.3, 1.8, 2.3, 2.8, 3.3], "epsilon_2": [9.781, 12.54, 14.397, 15.913, 16.589, 16.06]}, "each_cells_hse06_gap_between_levels_at_gamma_ev": [0.52, 0.33, 0.598, null, 0.468, null], "hse06_shift_of_the_spectrum_ev": 0.241, "each_cells_refractive_index": [4.464, 4.918, 4.698, 4.695, 4.804, 4.508], "notes_on_the_results": {"why_null": "Values of youngs_modulus_gpa and reuss_lower_bound_on_youngs_modulus_gpa that aren't known to be sound are left out.", "remarks": ["4 of the 6 melts showed Bragg peaks at first, and ended amorphous only when cooled again, faster.", "Cell 1 gave no response to a field. As VASP had left it, its gap in r²SCAN is under 0.25 eV, which is too narrow for a finite field.", "Cell 2 gave no response to a field. As VASP had left it, its gap in r²SCAN is under 0.25 eV, which is too narrow for a finite field.", "Cell 3 gave no response to a field. As VASP had left it, its electrons didn't converge along every axis, and its response is left out.", "Cell 4 gave no response to a field. As VASP had left it, its gap in r²SCAN is under 0.25 eV, which is too narrow for a finite field.", "HSE06's highest filled and lowest empty levels at Γ may be a defect's.", "HSE06's shift is how much further apart it puts the six levels on each side of the gap, on average, than r²SCAN does.", "Tauc's line is fitted to the cells' mean r²SCAN spectrum of independent electrons, raised by HSE06's shift, where α is 100,000 to 400,000 cm⁻¹.", "The cells that have a spectrum have a mean density of 5.632 g/cm³.", "These cells' mean spectrum absorbs at the index's wavelength (α is about 80,000 cm⁻¹), so that figure is the real part."]}, "run_times": ["melt and quench on a learned NEP in LAMMPS, and an anneal on PET-MAD-S 1.6, 6 runs (100 atoms): 1,026 to 1,368 s each on 4 vCPUs (AMD EPYC).", "r²SCAN+rVV10 relaxation in our DFT code, 6 runs (100 atoms): 96 to 190 s each on 8 vCPUs (AMD EPYC).", "r²SCAN optical spectrum and HSE06 levels in our DFT code, 6 runs (100 atoms): 125 to 371 s each on 16 vCPUs (AMD EPYC, Intel Xeon)."]}